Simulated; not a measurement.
{"formula": "V6AuSb", "space_group": "Pm-3", "property": "Mössbauer parameters", "of": {"nucleus": "121Sb"}, "method": {"name": "r²SCAN", "program": "dft", "known_error": "In our tests its isomer shifts missed 16 measured ones by 0.5 mm/s on average, and its quadrupole couplings missed 83 measured ones of various elements, three of them Sb's, by 10% in the median."}, "notes": ["The parameters are for atoms at rest. Velocities are for the γ ray of 37.13 keV. The coupling is eQVzz, for the ground level's tabulated quadrupole moment Q of −543 mb (Stone, IAEA, INDC(NDS)-0833, 2021).", "The hyperfine field rests on the calculated magnetic order, leaves out its orbital and dipolar parts, and isn't given as a value. At Sb in Pd₂MnSb it was 15% too large (Phys. Rev. C 13, OSTI 7362589).", "The isomer shift is against InSb, from the density at the nucleus by a straight line that is fitted to the measured shifts of 16 sites. In our tests that line put InSb itself at +0.47 mm/s, and not at zero. How well it ranks similar crystals hasn't been tested.", "Spin–orbit coupling is left out, which can move the gradients at and beside Au and Sb. In our tests it moved some heavy elements' by next to nothing, and Bi's in Bi₂Se₃ by over half.", "The gradients are those of the magnetic state, whose order, uneven filling of the orbitals or slight distortion can give a site a gradient or an asymmetry that the structure's symmetry forbids.", "The remaining notes are on the crystal's structure and ground state.", "r²SCAN can give a metal moments that are too large, or that the real one lacks, and can choose the wrong order."], "caution": "The crystal's structure or ground state is in some doubt; see the notes after the results.", "values": {"sites": {"Sb": {"isomer_shift_mm_per_s": 3.15, "quadrupole_coupling_mm_per_s": -1.01, "Vzz_1e21_V_per_m2": 2.3, "asymmetry": 0, "Vzz_axis": "along ⟨111⟩", "contact_hyperfine_field_T": null}}}, "structure": {"cell": {"a": 4.949}, "sites": [["V", "6f", 0.247, 0, 0.5], ["Au", "1a", 0, 0, 0], ["Sb", "1b", 0.5, 0.5, 0.5]], "relaxed_in": "r²SCAN", "starting_structure": "a calculated one from the Open Quantum Materials Database"}, "ground_state": {"method": "r²SCAN", "program": "dft", "energy_above_hull_meV_per_atom": 22, "magnetic_order": "antiferromagnetic"}, "notes_on_the_results": {"notes": ["At Sb the calculation gives a contact hyperfine field of zero.", "By Löwdin's projections, Sb's valence shell holds 1.49 s and 3.89 p electrons, of which the p orbital along the axis of Vzz holds 1.29 electrons, and the two across it 1.30 each on average. These counts move charge from anions to cations, so they compare only between sites with like neighbours, and to about 0.03 electron. In our tests an imbalance of under 0.2 electron followed the gradient poorly. In a few test crystals an s electron was worth about −19 mm/s of shift, and a p electron +1.", "The structure's symmetry would allow no gradient at Sb, but the magnetic order, or a distortion too slight to be shown, breaks that symmetry.", "The remaining notes are on the crystal's structure and ground state.", "In its magnetic order, a distortion strains the crystal by up to 1.0% and shifts atoms by up to 0.04 Å, which is averaged out in the structure that is given."]}, "run_times": {"this_property": ["r²SCAN single point with electric field gradients, 2 runs (8 atoms, spin-polarised): 1.8 min (1,458 k-points) and 3.8 min (3,456 k-points) on 16 vCPUs (AMD EPYC).", "r²SCAN single point (8 atoms, 686 k-points, spin-polarised): 67 s on 16 vCPUs (AMD EPYC).", "Together these used 1.8 vCPU-hours."]}}